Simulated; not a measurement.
{"formula": "HfTiZn3", "space_group": "Cmcm", "property": "a calculation that gave no result", "of": {"calculation": "magnetocrystalline anisotropy", "settings": {"functional": "r2SCAN", "self-consistent": false}}, "method": {"name": "magnetocrystalline anisotropy, for the crystal as relaxed in r²SCAN", "program": "dft"}, "notes": ["The remaining notes are on the crystal's structure and ground state.", "r²SCAN can give a metal moments that are too large, or that the real one lacks, and can choose the wrong order."], "caution": "The crystal's structure or ground state is in some doubt; see the notes after the results.", "structure": {"cell": {"a": 3.062, "b": 25.247, "c": 4.195}, "sites": [["Hf", "4c", 0, 0.0751, 0.25], ["Ti", "4c", 0, 0.7818, 0.25], ["Zn", "4c", 0, 0.3763, 0.25], ["Zn", "4c", 0, 0.4754, 0.25], ["Zn", "4c", 0, 0.6766, 0.25]], "relaxed_in": "r²SCAN", "starting_structure": "a calculated one from the Alexandria database"}, "ground_state": {"method": "r²SCAN", "program": "dft", "energy_above_hull_meV_per_atom": 52, "magnetic_order": "ferromagnetic", "kind_of_order_is_decided_in_this_method": false}, "notes_on_the_results": {"notes": ["The anisotropy is not settled, since the spins' response to spin–orbit coupling could not be solved.", "The remaining notes are on the crystal's structure and ground state.", "The magnetic order is undecided, since the lowest states are too close to rank with confidence."]}, "run_times": {"this_calculation": ["r²SCAN single point with force-theorem magnetic anisotropy, stopped by an error (10 atoms, 405 k-points, spin-polarised): 56 s on 16 vCPUs (AMD EPYC)."]}}